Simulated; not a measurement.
{"formula": "Ni15Zn4Ga", "space_group": "P4/mmm", "property": "relaxed structure and formation energy", "method": {"name": "r²SCAN", "program": "dft", "known_error": "On magnetic metals in our tests, it missed measured formation enthalpies by 0.08 eV per atom and volumes by 2% on average. Its competing phases and elements may have used any of our builds. Put on one zero, their energies agreed within 0.13 meV per atom in nine of ten, but about one magnetic run in fifty ended in another state."}, "notes": ["A learned potential took the relaxation's first steps, and DFT finished it. No distortion of lower symmetry was looked for, except any that an order of spins or orbitals brings, so the crystal may be unstable against one.", "The hull is built from a list of measured and predicted phases of these elements, in the same method. Most of those were relaxed by a learned potential and then loosely by DFT, which in a few left the potential's cell as it was.", "In our tests the cohesive energies of 22 transition metals missed by 0.4 eV per atom on average, and a compound carries its elements' errors in proportion.", "The states at the Fermi level are averaged over about 0.1 eV.", "A label such as Ni1 counts that element's sites, in the structure's order.", "The formation energy is relative to ferromagnetic fcc Ni, hcp Zn and α-Ga.", "Our list of phases has no other structure of this formula, so none was compared.", "r²SCAN can give a metal moments that are too large, or that the real one lacks, and can choose the wrong order."], "values": {"formation_energy_eV_per_atom": -0.139, "energy_above_hull_meV_per_atom": 18, "cohesive_energy_eV_per_atom": 4.06, "band_gap_eV": 0.0, "states_at_fermi_level_per_eV_per_atom": 0.63, "unenhanced_sommerfeld_coefficient_mJ_per_K2_per_mol_of_atoms": 1.48, "density_g_per_cm3": 9.12, "volume_Å3_per_atom": 11.03, "magnetic_order": "ferromagnetic", "kind_of_order_is_decided_in_this_method": true, "net_moment_μB_per_formula_unit": 6.82, "dimensions_of_bonding": 3, "is_polar": false, "nearest_neighbours_Å": {"Ni–Ga": 2.5, "Ni–Ni": 2.5, "Ni–Zn": 2.5}, "neighbours": {"Ni1": "8 Ni at 2.50 Å and 4 Ga at 2.50 Å [cuboctahedron]", "Ni2, Ni3, Ni4 and Ni6": "8 Ni at 2.50 Å and 4 Zn at 2.50 Å [cuboctahedron]", "Ni5": "8 Ni at 2.50 Å, 2 Ga at 2.50 Å and 2 Zn at 2.50 Å [cuboctahedron]", "Zn1 and Zn2": "12 Ni at 2.50 Å [cuboctahedron]", "Ga": "12 Ni at 2.50 Å [cuboctahedron]"}, "shortest_distances_of_other_pairs_Å": {"Zn–Zn": 3.52, "Ga–Ga": 3.54, "Zn–Ga": 3.54}, "lowest_mixture_of_other_formulas": [{"formula": "NiZn", "space_group": "P4/mmm", "share_of_atoms": 0.4, "formation_energy_eV_per_atom": -0.254, "structure_is_from": "the Materials Project"}, {"formula": "Ni", "share_of_atoms": 0.4}, {"formula": "Ni3Ga", "space_group": "Pm-3m", "share_of_atoms": 0.2, "formation_energy_eV_per_atom": -0.278, "structure_is_from": "the Materials Project"}], "energy_above_that_mixture_meV_per_atom": 18}, "structure": {"cell": {"a": 3.536, "c": 17.647}, "sites": [["Ni", "1a", 0, 0, 0], ["Ni", "2e", 0, 0.5, 0.5], ["Ni", "2g", 0, 0, 0.2001], ["Ni", "2g", 0, 0, 0.4001], ["Ni", "4i", 0, 0.5, 0.1], ["Ni", "4i", 0, 0.5, 0.3002], ["Zn", "2h", 0.5, 0.5, 0.2004], ["Zn", "2h", 0.5, 0.5, 0.4001], ["Ga", "1c", 0.5, 0.5, 0]], "relaxed_in": "r²SCAN", "before_relaxation": {"source": "a calculated one from the Alexandria database", "space_group": "P4/mmm", "cell": {"a": 3.576, "c": 17.961}, "sites": [["Ni", "1a", 0, 0, 0], ["Ni", "2e", 0, 0.5, 0.5], ["Ni", "2g", 0, 0, 0.1999], ["Ni", "2g", 0, 0, 0.4], ["Ni", "4i", 0, 0.5, 0.0998], ["Ni", "4i", 0, 0.5, 0.3001], ["Zn", "2h", 0.5, 0.5, 0.2002], ["Zn", "2h", 0.5, 0.5, 0.4001], ["Ga", "1c", 0.5, 0.5, 0]]}}, "notes_on_the_results": {"notes": ["The relaxed crystal is itself among the listed phases, one from Alexandria."]}, "run_times": {"relaxation_and_ground_state": ["The learned potential PET-OMat, first guess at the structure, which DFT may not use (20 atoms): 6 s on 4 vCPUs (AMD EPYC).", "r²SCAN single point, 24 runs (20 atoms): from 30 s (50 k-points, spin-polarised) to 1.9 min (144 k-points, spin-polarised, light settings) on 4 vCPUs (Intel Xeon), summing to 25 min.", "r²SCAN single point, 25 runs (spin-polarised): from 26 s (20 atoms, 144 k-points, light settings) to 2.2 min (40 atoms, 81 k-points, light settings) on 16 vCPUs, summing to 26 min.", "r²SCAN relaxation, 2 runs (20 atoms, spin-polarised, 5 steps): 33 s (256 k-points) and 95 s (1,014 k-points) on 16 vCPUs.", "r²SCAN single point with band energies (20 atoms, 1,014 k-points, bands at 130 k-points, spin-polarised): 1.8 min on 16 vCPUs (Intel Xeon).", "Together these used 9.7 vCPU-hours."]}}